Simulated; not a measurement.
{"formula": "LaPt2Sn2", "space_group": "P2_1/m", "property": "Mössbauer parameters", "of": {"nucleus": "119Sn"}, "method": {"name": "r²SCAN", "program": "dft", "known_error": "In our tests its isomer shifts missed 27 measured ones by 0.12 mm/s on average, and its splittings were typically a quarter off, and too large for tin(II)."}, "notes": ["The parameters are for atoms at rest. Velocities are for the γ ray of 23.87 keV. The splitting has the sign of eQVzz, for the excited level's tabulated quadrupole moment Q of −132 mb (Stone, IAEA, INDC(NDS)-0833, 2021). A site's number counts its element's sites in the structure's order.", "The isomer shift is against CaSnO₃ or SnO₂, from the density at the nucleus by a straight line that is fitted to the measured shifts of 27 sites. How well it ranks similar crystals hasn't been tested.", "Spin–orbit coupling is left out, which can move the gradients at and beside Pt and Sn. In our tests it moved some heavy elements' by next to nothing, and Bi's in Bi₂Se₃ by over half."], "structure": {"cell": {"a": 4.699, "b": 4.646, "c": 10.449, "beta": 92.12}, "sites": [["La", "2e", 0.2315, 0.25, 0.2444], ["Pt", "2e", 0.2601, 0.25, 0.6268], ["Pt", "2e", 0.812, 0.25, 0.0039], ["Sn", "2e", 0.3002, 0.25, 0.8785], ["Sn", "2e", 0.7502, 0.25, 0.5004]], "relaxed_in": "r²SCAN", "starting_structure": "a calculated one from the Alexandria database"}, "values": {"sites": {"Sn1": {"isomer_shift_mm_per_s": 1.59, "quadrupole_splitting_mm_per_s": -0.24, "Vzz_1e21_V_per_m2": 2.79, "asymmetry": 0.5, "Vzz_axis": "towards a neighbouring Pt"}, "Sn2": {"isomer_shift_mm_per_s": 1.62, "quadrupole_splitting_mm_per_s": 0.84, "Vzz_1e21_V_per_m2": -10.1, "asymmetry": 0.24, "Vzz_axis": "along c"}}, "mean_isomer_shift_mm_per_s": 1.61}, "ground_state": {"method": "r²SCAN", "program": "dft", "energy_above_hull_meV_per_atom": 0, "magnetic_order": "none"}, "notes_on_the_results": {"notes": ["By Löwdin's projections, Sn1's valence shell holds 1.40 s and 2.88 p electrons, of which the p orbital along the axis of Vzz holds 0.95 electrons, and the two across it 0.97 each on average; Sn2's valence shell holds 1.38 s and 2.79 p electrons, of which the p orbital along the axis of Vzz holds 1.05 electrons, and the two across it 0.87 each on average. These counts move charge from anions to cations, so they compare only between sites with like neighbours, and to about 0.03 electron. In our tests an imbalance of under 0.2 electron followed the gradient poorly. In a few test crystals an s electron was worth about +3.6 mm/s of shift, and a p electron −0.4."]}, "run_times": {"this_property": ["r²SCAN single point with electric field gradients, 2 runs (10 atoms): 22 s (864 k-points) and 39 s (1,728 k-points) on 16 vCPUs (AMD EPYC).", "r²SCAN single point (10 atoms, 384 k-points): 18 s on 16 vCPUs (AMD EPYC).", "Together these used 21 vCPU-minutes."]}}